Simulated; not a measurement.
{"formula": "Ba3MgPu2O9", "space_group": "P-3m1", "property": "relaxed structure and formation energy", "method": {"name": "r²SCAN", "program": "dft", "known_error": "On compounds of Pa to Cm in our tests, with or without rVV10, it missed over 50 measured formation enthalpies by 0.07 to 0.08 eV per atom and 147 volumes by 2.2% on average."}, "notes": ["A learned potential took the relaxation's first steps, and DFT finished it. No distortion of lower symmetry was looked for, except any that an order of spins or orbitals brings, so the crystal may be unstable against one.", "The values with spin–orbit coupling rest on a further run, with no atom moved and the spins started along c. All the others leave it out. With Pa to Cm we haven't tested the coupling's effect on the formation energy against measurement, and it can differ much between functionals and between programs.", "The hull is built from a list of measured and predicted phases of these elements, in the same method. Most of those were relaxed by a learned potential and then loosely by DFT, which in a few left the potential's cell as it was.", "In our tests the cohesive energies of Th to Cm missed by up to 1 eV per atom.", "The density takes Pu's mass number as 244.", "A label such as Ba1 counts that element's sites, in the structure's order.", "The formation energy is relative to bcc Ba, hcp Mg, distorted δ-Pu (not its usual form, antiferromagnetic in r²SCAN, unlike the real metal) and O₂ molecules.", "Our list of phases has no other structure of this formula, so none was compared.", "A partly filled 5f shell has several states in r²SCAN, and a calculation can end in one that is up to 0.1 eV per atom above the lowest, with another gap and another ranking of the magnetic orders.", "The moments on plutonium are the spins alone, without the orbital moment, which opposes the spin and is usually as large or larger. The real moments on plutonium, and their order, may be quite different, or they may vanish.", "Plutonium has no stable isotope, so this crystal is radioactive.", "Its gap is called direct or indirect in the zone of the magnetic cell, which is twice as large as the crystal's primitive cell and folds its bands. r²SCAN puts the filled 5f levels of plutonium too high and the empty ones too low, so the real gap may be much wider than r²SCAN's, as it was by 1.5 to 2 eV in our tests of three dioxides.", "r²SCAN can choose the wrong magnetic order, or give one to a crystal that really has none."], "structure": {"cell": {"a": 5.995, "c": 7.387}, "sites": [["Ba", "1a", 0, 0, 0], ["Ba", "2d", "1/3", "2/3", 0.3445], ["Mg", "1b", 0, 0, 0.5], ["Pu", "2d", "1/3", "2/3", 0.8224], ["O", "3e", 0.5, 0, 0], ["O", "6i", 0.1671, 0.8329, 0.6657]], "relaxed_in": "r²SCAN", "before_relaxation": {"source": "a calculated one from the Alexandria database", "space_group": "P-3m1", "cell": {"a": 6.034, "c": 7.456}, "sites": [["Ba", "1a", 0, 0, 0], ["Ba", "2d", "1/3", "2/3", 0.3485], ["Mg", "1b", 0, 0, 0.5], ["Pu", "2d", "1/3", "2/3", 0.8262], ["O", "3e", 0.5, 0, 0], ["O", "6i", 0.1679, 0.8321, 0.6671]]}}, "values": {"formation_energy_eV_per_atom": -3.135, "energy_above_hull_meV_per_atom": 5, "cohesive_energy_eV_per_atom": 5.79, "band_gap_eV": 1.06, "gap_is_direct": false, "least_direct_gap_eV": 1.08, "density_g_per_cm3": 7.72, "volume_Å3_per_atom": 15.33, "magnetic_order": "antiferromagnetic", "kind_of_order_is_decided_in_this_method": true, "net_moment_μB_per_formula_unit": 0.0, "formation_energy_with_spin_orbit_eV_per_atom": -3.186, "band_gap_with_spin_orbit_eV": 1.04, "dimensions_of_bonding": 3, "is_polar": false, "nearest_neighbours_Å": {"Pu–O": 2.08, "Mg–O": 2.12, "Ba–O": 2.93}, "neighbours": {"Ba1": "12 O (6 at 3.00 and 6 at 3.02 Å) [BaO₁₂ cuboctahedron]", "Ba2": "12 O (3 at 2.93, 6 at 3.00 and 3 at 3.08 Å) [BaO₁₂ cuboctahedron]", "Mg": "6 O at 2.12 Å [MgO₆ octahedron]", "Pu": "6 O (3 at 2.08 and 3 at 2.17 Å) [PuO₆ octahedron]", "O1": "2 Pu at 2.17 Å (180° apart) and 4 Ba (2 at 3.00 and 2 at 3.08 Å)", "O2": "1 Pu at 2.08 Å, 1 Mg at 2.12 Å and 4 Ba (1 at 2.93, 2 at 3.00 and 1 at 3.02 Å)"}, "shortest_distances_of_other_pairs_Å": {"Ba–Pu": 3.53, "Ba–Mg": 3.65}, "lowest_mixture_of_other_formulas": [{"formula": "Ba2MgPuO6", "space_group": "Fm-3m", "share_of_atoms": 0.667, "formation_energy_eV_per_atom": -3.04, "structure_is_by_analogy": true}, {"formula": "BaPuO3", "space_group": "Pnma", "share_of_atoms": 0.333, "formation_energy_eV_per_atom": -3.34, "structure_is_from": "the Materials Project"}], "energy_above_that_mixture_meV_per_atom": 5}, "notes_on_the_results": {"notes": ["Through its 12 O, Ba1 shares faces with 6 Ba, 2 Mg and 6 Pu, and corners with 12 Ba. Through its 12 O, Ba2 shares faces with 6 Ba, 3 Mg and 5 Pu, and corners with 12 Ba. Through its 6 O, Mg shares faces with 8 Ba, and corners with 6 Pu. Through its 6 O, Pu shares faces with 8 Ba, and corners with 3 Mg and 3 Pu (Pu–O–Pu 180°)."]}, "run_times": {"relaxation_and_ground_state": ["The learned potential PET-OMat, first guess at the structure, which DFT may not use (15 atoms): 6 s on 4 vCPUs (AMD EPYC).", "r²SCAN single point, 6 runs: from 5 s (15 atoms, 72 k-points, light settings) to 31 s (30 atoms, 36 k-points, spin-polarised, light settings) on 4 vCPUs, summing to 1.9 min.", "r²SCAN single point, 15 runs (spin-polarised): from 16 s (15 atoms, 72 k-points, light settings) to 1.9 min (30 atoms, 36 k-points, light settings) on 16 vCPUs (AMD EPYC), summing to 9.7 min.", "r²SCAN relaxation (15 atoms, 100 k-points, spin-polarised, 8 steps): 49 s on 16 vCPUs (AMD EPYC).", "r²SCAN single point with band energies, 3 runs (30 atoms, spin-polarised): from 20 s (36 k-points, bands at 9 k-points) to 52 s (144 k-points, bands at 45 k-points) on 16 vCPUs (AMD EPYC), summing to 2.0 min.", "r²SCAN+SOC single point with band energies (30 atoms, 36 k-points, bands at 9 k-points): 2.8 min on 16 vCPUs (AMD EPYC).", "Together these used 4.2 vCPU-hours."]}}